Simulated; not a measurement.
{"formula": "Ag4SF2", "space_group": "P2/m", "property": "plasma frequency and Fermi velocity", "method": {"name": "r²SCAN", "program": "The DFT code and BoltzTraP2 26.3.1", "known_error": "In our tests on 28 metals, its plasma frequencies missed the measured ones by 13% in the median and were mostly too high, most of all in the magnets Fe and FeSn, at 1.7 and 2.6 times the measured."}, "notes": ["BoltzTraP2 interpolated the bands from 1220 irreducible k-points. The sums over the Fermi surface are at 300 K, without spin–orbit coupling. The plasma frequency is Drude's, unscreened. All electrons are taken to have one mean free path λ, which isn't calculated. Correlations that make electrons heavier are left out.", "The remaining notes are on the crystal's structure and ground state.", "r²SCAN puts Cu's and Ag's filled d levels too high, so such a compound's gap is typically 0.6 to 1.1 eV too narrow, and can close."], "structure": {"cell": {"a": 6.164, "b": 3.444, "c": 6.342, "beta": 113.33}, "sites": [["Ag", "2m", 0.2718, 0, 0.7962], ["Ag", "2n", 0.324, 0.5, 0.1915], ["S", "1a", 0, 0, 0], ["F", "2n", 0.2852, 0.5, 0.5503]], "relaxed_in": "r²SCAN", "starting_structure": "a calculated one from the Alexandria database"}, "values": {"plasma_frequency_eV": 2.18, "rms_fermi_velocity_1e5_m_per_s": 3.99, "resistivity_times_mean_free_path_1e-16_ohm_m2": 46.2, "lowest_plasma_frequency_eV": 0.6, "highest_plasma_frequency_eV": 2.71, "resistivity_times_mean_free_path_along_best_axis_1e-16_ohm_m2": 27.5, "resistivity_times_mean_free_path_along_worst_axis_1e-16_ohm_m2": 404}, "ground_state": {"method": "r²SCAN", "program": "dft", "energy_above_hull_meV_per_atom": 85, "magnetic_order": "none"}, "notes_on_the_results": {"notes": ["The plasma frequency is 2.71 eV along b, 2.57 at 2° from a and 0.60 at 2° from the normal to the ab plane, with a root mean square of 2.18. On their own k-mesh, these sums have 0.20 states per eV and atom at the Fermi level.", "The resistivity times λ is 27.5 × 10⁻¹⁶ Ω m² along b, 38.2 along a and 404 normal to the ab plane, with a harmonic mean of 46.2."]}, "run_times": {"this_property": ["r²SCAN single point with band energies, 5 runs (7 atoms, 360 k-points): from 7 s to 31 s (both of those: bands at 320 k-points) on 16 vCPUs, summing to 88 s.", "BoltzTraP2, band interpolation and Boltzmann transport, 3 runs (7 atoms, 2 bands): from 4 s (172 irreducible k-points) to 10 s (1,220 irreducible k-points) on 4 vCPUs (AMD EPYC), summing to 19 s.", "Together these used 25 vCPU-minutes."]}}